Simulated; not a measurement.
{"formula": "Ca2SnBr6", "space_group": "P-31m", "property": "band gap", "method": {"name": "HSE06, without phonons or spin–orbit coupling, but for the values that name the coupling", "program": "dft", "known_error": "In our tests on 31 oxides and halides of Zn, Cd, Ga, In, Ge, Sn or Sb, HSE06's gap was nearly always narrower than the measured one, by 0.55 eV on average."}, "notes": ["The change that spin–orbit coupling makes to the gap is from HSE06 made self-consistent with it."], "values": {"band_gap_eV": 3.88, "gap_type": "direct", "valence_top_at": "A", "conduction_bottom_at": "A", "least_direct_gap_eV": 3.88, "band_gap_with_spin_orbit_eV": 3.79, "least_direct_gap_with_spin_orbit_eV": 3.79}, "structure": {"cell": {"a": 7.381, "c": 6.247}, "sites": [["Ca", "2c", "1/3", "2/3", 0], ["Sn", "1a", 0, 0, 0], ["Br", "6k", 0.3425, 0, 0.2531]], "relaxed_in": "r²SCAN+rVV10", "starting_structure": "a calculated one from the Alexandria database"}, "ground_state": {"method": "r²SCAN+rVV10", "program": "dft", "energy_above_hull_meV_per_atom": 14, "band_gap_eV": 3.38, "band_gap_with_spin_orbit_eV": 3.3, "magnetic_order": "none"}, "run_times": {"this_property": ["HSE06 single point with band energies, 2 runs (9 atoms): 12 s (12 k-points, bands at 1 k-point) and 17 s (3×3×3 k-mesh, bands at 4 k-points) on 16 vCPUs (Intel Xeon).", "HSE06+SOC single point with band energies (9 atoms, 12 k-points, bands at 1 k-point): 35 s on 16 vCPUs (Intel Xeon).", "Together these used 17 vCPU-minutes."]}}